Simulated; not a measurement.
{"formula": "C14H20CuN10O8", "space_group": "P-1", "property": "band gap", "method": {"name": "HSE06, without phonons or spin–orbit coupling", "program": "dft", "known_error": "In our tests on nine magnetic oxides of copper, HSE06's gap was always wider than the measured one, by 1.4 eV on average."}, "notes": ["The least direct gap is taken within one spin.", "Excitations within a partly filled d shell can absorb light far below this gap.", "Coordinates of k are in the reciprocal axes of the conventional cell.", "The remaining notes are on the crystal's structure and ground state.", "r²SCAN+rVV10 can choose the wrong magnetic order, or give one to a crystal that really has none."], "caution": "The crystal's structure or ground state is in some doubt; see the notes after the results.", "structure": {"cell": {"a": 8.009, "b": 8.11, "c": 8.978, "alpha": 117.51, "beta": 102.78, "gamma": 98.33}, "sites": [["Cu", "1a", 0, 0, 0], ["C", "2i", -0.0037, 0.6638, 0.2399], ["C", "2i", 0.0725, 0.8234, 0.2305], ["C", "2i", 0.1151, 0.2857, 0.3974], ["C", "2i", 0.1659, 0.4283, 0.8949], ["C", "2i", 0.2192, 0.4767, 0.5216], ["C", "2i", 0.3162, 0.5304, 0.4337], ["C", "2i", 0.3305, 0.3608, 0.1238], ["O", "2i", 0.2603, 0.8934, 0.9322], ["O", "2i", 0.3032, 0.9393, 0.6525], ["O", "2i", 0.3992, 0.1579, 0.5915], ["O", "2i", 0.4819, 0.8001, 0.1475], ["N", "2i", 0.0376, 0.1697, 0.9007], ["N", "2i", 0.1473, 0.2249, 0.2436], ["N", "2i", 0.1824, 0.3251, 0.9767], ["N", "2i", 0.27, 0.3766, 0.2681], ["N", "2i", 0.4063, 0.0985, 0.6968], ["H", "2i", 0.0183, 0.1901, 0.4102], ["H", "2i", 0.0529, 0.6222, 0.333], ["H", "2i", 0.199, 0.933, 0.3135], ["H", "2i", 0.2212, 0.5661, 0.6559], ["H", "2i", 0.2691, 0.5587, 0.9423], ["H", "2i", 0.3005, 0.914, 0.8452], ["H", "2i", 0.3601, 0.8875, 0.0126], ["H", "2i", 0.3894, 0.2408, 0.0793], ["H", "2i", 0.4104, 0.664, 0.4723], ["H", "2i", 0.4268, 0.498, 0.1702]], "relaxed_in": "r²SCAN+rVV10", "starting_structure": "a measured one from the Crystallography Open Database"}, "values": {"band_gap_eV": 4.19, "gap_type": "between opposite spins", "valence_top_at": "zone-boundary point k = (0, 0, 0.5)", "conduction_bottom_at": "zone-boundary point k = (0.5, −0.5, 0)", "least_direct_gap_eV": 4.2, "least_direct_gap_at": "zone-boundary point k = (0, 0.5, 0)", "sizes_of_the_largest_moments_within_atomic_spheres_μB": {"Cu": 0.75}}, "ground_state": {"method": "r²SCAN+rVV10", "program": "dft", "energy_above_hull_meV_per_atom": 385, "band_gap_eV": 1.98, "magnetic_order": "ferromagnetic", "kind_of_order_is_decided_in_this_method": false}, "notes_on_the_results": {"notes": ["The valence top is in the majority spin, and the conduction bottom in the other.", "The remaining notes are on the crystal's structure and ground state.", "Its volume ends 8% smaller than in the measured structure from which it began. The calculation leaves out thermal and zero-point expansion.", "The magnetic order is undecided, since the lowest states are too close to rank with confidence. The spins lie 8.0 Å or more apart and hardly couple, so they would be paramagnetic at all but the lowest temperatures."]}, "run_times": {"this_property": ["HSE06 single point with band energies (53 atoms, 18 k-points, bands at 6 k-points, spin-polarised): 73 s on 16 vCPUs (Intel Xeon)."]}}